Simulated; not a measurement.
{"formula": "CsAg2SbSe4", "space_group": "I222", "property": "refractive index and optical absorption", "method": {"name": "r²SCAN+rVV10 by independent particles, moved to HSE06's gap, without excitons, local fields, phonons or spin–orbit coupling", "program": "dft", "known_error": "In our tests on 54 crystals with direct gaps over 1.2 eV, it missed the refractive index measured below the gap by 3% on average, while Abbe numbers were about a quarter too high, and absorption near the edge was often only half the measured."}, "notes": ["Local fields, which are strong in a molecule or a molecular ion, would lower the index most along its bonds, and can halve the birefringence. If p, d or f levels of Sb form a band edge, spin–orbit coupling mixes them, which can brighten a weak or forbidden transition, though not one that parity forbids, and can shrink the spread between polarisations.", "The onsets share the error of HSE06's gap. In our tests on 80 compounds of Cu or Ag, HSE06 missed the measured gap by 0.35 eV on average, and was usually too narrow.", "Coordinates of k are in the reciprocal axes of the conventional cell.", "The remaining notes are on the crystal's structure and ground state.", "r²SCAN+rVV10 puts Cu's and Ag's filled d levels too high, so such a compound's gap is typically 0.6 to 1.1 eV too narrow, and can close."], "caution": "Some of these results are doubtful; see the notes after them.", "structure": {"cell": {"a": 6.934, "b": 8.029, "c": 8.966}, "sites": [["Cs", "2a", 0, 0, 0], ["Ag", "4j", 0, 0.5, 0.1684], ["Sb", "2c", 0, 0, 0.5], ["Se", "8k", 0.2043, 0.1836, 0.3394]], "relaxed_in": "r²SCAN+rVV10", "starting_structure": "a calculated one from the Alexandria database"}, "values": {"refractive_index_at_long_wavelengths": 2.48, "electronic_permittivity": 6.13, "refractive_index_at_589_nm": 2.81, "refractive_index_at_589_nm_by_polarisation": {"along a": 2.87, "along b": 2.87, "along c": 2.68}, "birefringence_at_long_wavelengths": 0.167, "birefringence_at_589_nm": 0.193, "abbe_number": null, "onset_of_direct_absorption_at_1_per_μm_eV": 2.16, "onset_above_band_gap_eV": 0.84, "onset_of_direct_absorption_at_10_per_μm_eV": 2.62, "direct_absorption_at_589_nm_per_μm": 0.79, "efficiency_of_an_ideal_solar_cell_0.5_μm_thick_by_direct_absorption_percent": 14.5}, "ground_state": {"method": "r²SCAN+rVV10", "program": "dft", "energy_above_hull_meV_per_atom": 44, "magnetic_order": "none"}, "notes_on_the_results": {"notes": ["Every transition is moved up by 0.62 eV, which makes the least direct gap 1.32 eV, as in HSE06. That is also its band gap.", "The transition across r²SCAN+rVV10's least direct gap, at the zone-boundary point k = (0, 0, 1), is weak: its Kane energy 2|p|²/m is 0.02 eV, as a mean over polarisations (0.00 along a, 0.00 along b and 0.06 along c). The first transition at that point whose mean Kane energy is 1 eV or more lies 1.48 eV higher.", "Direct absorption that is under 1 per μm, but can still matter in a thick piece, begins at the least direct gap of 1.32 eV.", "Some polarisation reaches 1 per μm at 2.03 eV, and at 2.22 eV all of them do, a spread of 0.18 eV. By axis, it is first reached at 2.03 eV along a, 2.22 eV along b and 2.18 eV along c.", "Up to 8 eV, the mean ε₂, smoothed by 0.1 eV, has peaks of 6.5 at 3.1 eV and 9.2 at 5.1 eV.", "Light of 589 nm lies above the direct gap, so the index there is the real part of a complex one, which we haven't tested and which can change fast with the wavelength. The mean index rises by 0.3378 from 656 to 486 nm, for an Abbe number of 5.4, which doesn't count, since the crystal absorbs at or near those wavelengths.", "Sunlight (AM1.5G) offers 35.4 mA/cm² above the band gap of 1.32 eV, of which a film 500 nm thick on a mirror, with no reflection at its front, absorbs 15.7. With only the radiative loss of a perfect absorber with that gap, a film's efficiency would be 14.5%."]}, "run_times": {"this_property": ["HSE06 single point with band energies (8 atoms, 4×4×4 k-mesh, bands at 1 k-point): 29 s on 16 vCPUs (Intel Xeon).", "r²SCAN+rVV10 single point with independent-particle optics (8 atoms, 5×5×5 k-mesh, 107 bands, k·p interpolation between the k-points): 93 s on 4 vCPUs (Intel Xeon).", "r²SCAN+rVV10 single point with independent-particle optics (8 atoms, 5×5×5 k-mesh, 1 k-point for the optics, 14 empty bands): 56 s on 4 vCPUs (Intel Xeon).", "Together these used 18 vCPU-minutes."]}}